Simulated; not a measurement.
{"formula": "La2MoO6", "space_group": "I-42m", "property": "piezoelectric response", "method": {"name": "r²SCAN, from the Berry phases and stresses of strained cells, the Born charges and the vibrations at Γ, at 0 K", "program": "dft", "known_error": "In our tests of r²SCAN on three crystals like wurtzite, d₃₃ was 2 to 20% from the measured one, and a soft crystal's coefficients, or those whose electrons' and atoms' parts largely cancel, can be much further off."}, "notes": ["The coefficients are the independent ones of one domain, in Voigt's notation, with x along a and y in the plane of a and b. e is for a held strain, and d for a free crystal.", "The remaining notes are on the crystal's structure and ground state.", "A real form can lie above another if it is made at high pressure or temperature. DFT can also misrank two forms, as r²SCAN puts rutile above anatase, and hcp Co above bcc.", "In a wide-gap oxide of Ti, V, Nb, Ta, Mo or W, the gap in r²SCAN is typically 0 to 15% below the measured edge of absorption, by our tests."], "caution": "The crystal's structure or ground state is in some doubt; see the notes after the results.", "values": {"largest_longitudinal_e_C_per_m2": null, "largest_longitudinal_d_pC_per_N": null, "largest_shear_d_pC_per_N": null, "size_of_hydrostatic_d_pC_per_N": null, "largest_longitudinal_g_mV_m_per_N": null, "largest_thickness_coupling_k2_percent": null, "largest_shear_thickness_coupling_k2_percent": null, "largest_clamped_film_e31f_C_per_m2": null, "largest_harvesting_figure_GPa": null, "e_C_per_m2": null, "d_pC_per_N": null}, "structure": {"cell": {"a": 4.288, "c": 16.214}, "sites": [["La", "4e", 0, 0, 0.3202], ["Mo", "2a", 0, 0, 0], ["O", "4d", 0, 0.5, 0.25], ["O", "8i", 0.231, 0.231, 0.0662]], "relaxed_in": "r²SCAN", "starting_structure": "a calculated one from the Materials Project"}, "ground_state": {"method": "r²SCAN", "program": "dft", "energy_above_hull_meV_per_atom": 84, "magnetic_order": "none"}, "notes_on_the_results": {"notes": ["No reliable coefficients were found. With the atoms free, the lowest eigenvalue of the elastic constants, which counts a shear's constant twice, is −53.8 GPa, and still −38.1 GPa with the vibrations and strains stiffened by their likely error, so in this method the structure is mechanically unstable. The lowest eigenvalue belongs to the strain ε₄, with x along a and y in the plane of a and b. What the strained cells gave in r²SCAN follows. Those numbers are for a cell that is held in this shape, and don't count as results. Elastic constants, with the atoms free and no field: C₁₁ = 132, C₁₂ = 86.1, C₁₃ = 93.8, C₃₃ = 178, C₄₄ = −26.9 and C₆₆ = 50.0 GPa. Piezoelectric stress coefficients, with x along a and y in the plane of a and b: e₁₄ = −1.37 and e₃₆ = −0.28 C/m².", "The remaining notes are on the crystal's structure and ground state.", "The crystal lies 84 meV per atom above another structure of this formula, one from the Materials Project in space group I4_1/acd."]}, "run_times": {"this_property": ["r²SCAN DFPT Γ-point phonons, permittivity and Born charges with their ground state (9 atoms, 64 k-points): 81 s on 16 vCPUs (AMD EPYC).", "r²SCAN single point with Berry-phase polarisation, 5 runs (9 atoms, 6×6×6 k-mesh): 15 to 31 s each on 4 vCPUs (AMD EPYC), summing to 1.9 min.", "Together these used 29 vCPU-minutes."]}}